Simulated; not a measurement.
{"formula": "Sr8Mg3FeMo4O24", "space_group": "C2/m", "property": "band gap", "method": {"name": "HSE06, without phonons or spin–orbit coupling", "program": "dft", "known_error": "In our tests on 44 magnetic insulators of 3d metals, HSE06 missed the measured gap, mostly an edge of absorption, by 0.7 eV on average, and was usually too wide."}, "notes": ["Those differ slightly, which adds to the error of any difference between the runs, and can by itself fail a check.", "The remaining notes are on the crystal's structure and ground state.", "The crystal's structure is within 0.1 Å of space group I4/m.", "r²SCAN+U can choose the wrong magnetic order, or give one to a crystal that really has none.", "With a U, an order of the d orbitals can distort a crystal far more than it really does."], "caution": "The crystal's structure or ground state is in some doubt; see the notes after the results.", "values": {"band_gap_eV": 1.11, "gap_type": null, "least_direct_gap_eV": null, "sizes_of_the_largest_moments_within_atomic_spheres_μB": {"Fe": 3.54}}, "structure": {"cell": {"a": 11.112, "b": 15.984, "c": 7.847, "beta": 134.85}, "sites": [["Sr", "8j", 0.2486, 0.126, 0.4982], ["Sr", "8j", 0.2488, 0.1258, 0.9978], ["Mg", "2a", 0, 0, 0], ["Mg", "4h", 0, 0.2503, 0.5], ["Fe", "2b", 0, 0.5, 0], ["Mo", "2c", 0, 0, 0.5], ["Mo", "2d", 0, 0.5, 0.5], ["Mo", "4g", 0, 0.2496, 0], ["O", "4g", 0, 0.1291, 0], ["O", "4g", 0, 0.369, 0], ["O", "4h", 0, 0.121, 0.5], ["O", "4h", 0, 0.3803, 0.5], ["O", "4i", 0.0404, 0, 0.7808], ["O", "4i", 0.2387, 0, 0.6967], ["O", "4i", 0.2605, 0, 0.2998], ["O", "4i", 0.46, 0, 0.2182], ["O", "8j", 0.0344, 0.2501, 0.2753], ["O", "8j", 0.2412, 0.2486, 0.2066]], "relaxed_in": "r²SCAN+U (U = 2.5 eV on Fe and 2.7 eV on Mo)", "starting_structure": "a calculated one from the Materials Project"}, "ground_state": {"method": "r²SCAN+U", "program": "dft", "energy_above_hull_meV_per_atom": 3, "band_gap_eV": 0.81, "magnetic_order": "antiferromagnetic"}, "notes_on_the_results": {"notes": ["Whether the gap is direct is left open, since the calculated cell, of 80 atoms, is nearly 8 copies of a smaller one, whose bands it folds together.", "The remaining notes are on the crystal's structure and ground state.", "The crystal's relaxation began in space group I4/m with 40 atoms in the primitive cell, and didn't keep that symmetry."]}, "run_times": {"this_property": ["HSE06 single point with band energies (80 atoms, 8 k-points, bands at 2 k-points, spin-polarised): 4.1 min on 32 vCPUs (AMD EPYC).", "PBEsol+U single point (80 atoms, 3 k-points, spin-polarised): 3.8 min on 4 vCPUs (AMD EPYC 7R43).", "PBEsol+U single point (80 atoms, 3 k-points, spin-polarised): 14 s on 16 vCPUs (AMD EPYC).", "PBEsol+U search for the lowest filling of the orbitals (80 atoms, 3 k-points, spin-polarised, light settings): 4.2 min on 16 vCPUs (Intel Xeon).", "HSE06 single point with band energies (80 atoms, 8 k-points, bands at 2 k-points, spin-polarised): 28 min on 32 vCPUs (AMD EPYC).", "Together these used 18 vCPU-hours."]}}